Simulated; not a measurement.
{"formula": "Cu2FeInSe4", "space_group": "I-42m", "property": "effective masses", "method": {"name": "r²SCAN without spin–orbit coupling or phonons, as the bare bands' conductivity masses, averaged over each edge's carriers at 300 K", "program": "The DFT code and BoltzTraP2 26.3.1", "known_error": "We have no test on magnets, whose masses depend strongly on the functional."}, "notes": ["A carrier's mass is the harmonic mean over directions.", "The distance to the next band is the least at one k-point, among the states within 0.1 eV of the edge.", "The masses are averaged over magnetic domains.", "Spin–orbit coupling on its heavy atoms can change the masses markedly.", "The moments are held in their order, which a real crystal may have lost at 300 K. Another order, even of nearly the same energy, can halve or double a heavy mass.", "The remaining notes are on the crystal's structure and ground state.", "A non-collinear magnetic order, of which none was calculated, may be lower.", "r²SCAN can choose the wrong magnetic order, or give one to a crystal that really has none."], "caution": "Some of these results are doubtful; see the notes after them.", "values": {"electron_mass_mₑ": 1.8, "electron_masses_by_direction_mₑ": {"in the ab plane": 1.3, "along c": 5.2}, "electron_density_of_states_mass_mₑ": 2.7, "effective_density_of_conduction_states_at_300_K_per_cm3": 1.1e+20, "distance_to_the_next_conduction_band_of_its_spin_eV": 0.03, "hole_mass_mₑ": 1.1, "hole_masses_by_direction_mₑ": {"in the ab plane": 1.6, "along c": 0.68}, "hole_density_of_states_mass_mₑ": 1.5, "effective_density_of_valence_states_at_300_K_per_cm3": 4.4e+19, "distance_to_the_next_valence_band_of_its_spin_eV": 0.09}, "structure": {"cell": {"a": 5.689, "c": 11.306}, "sites": [["Cu", "4d", 0, 0.5, 0.25], ["Fe", "2a", 0, 0, 0], ["In", "2b", 0, 0, 0.5], ["Se", "8i", 0.2344, 0.2344, 0.133]], "relaxed_in": "r²SCAN", "starting_structure": "a calculated one from the Materials Project"}, "ground_state": {"method": "r²SCAN", "program": "dft", "energy_above_hull_meV_per_atom": 32, "magnetic_order": "antiferromagnetic"}, "notes_on_the_results": {"notes": ["The gap of these bands, 0.29 eV, is well under HSE06's, 1.14, but HSE06 can overstate the gaps of such compounds, so either may be the nearer.", "The real crystal may be a metal, without these band edges.", "The magnetic cell is twice as large as the crystal's primitive cell. That folds the bands, so the next band can be the same one, brought from another wavevector.", "The remaining notes are on the crystal's structure and ground state.", "Calculated moments can open a gap as narrow as this crystal's in one that is really a metal, as r²SCAN's do in TaSe₂, though a real gap may also be wider."]}, "run_times": {"this_property": ["r²SCAN single point with band energies, 7 runs (16 atoms, 300 k-points, spin-polarised): from 69 s (bands at 1 k-point) to 3.8 min (bands at 320 k-points) on 16 vCPUs (AMD EPYC), summing to 18 min.", "BoltzTraP2, band interpolation and Boltzmann transport (16 atoms, 14 bands, 588 irreducible k-points): 28 s on 4 vCPUs (AMD EPYC).", "Together these used 4.7 vCPU-hours."]}}